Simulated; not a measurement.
{"formula": "CaMgB6O8(OH)6·3H2O", "space_group": "P2/c", "property": "effective masses", "method": {"name": "r²SCAN without spin–orbit coupling or phonons, as the bare bands' conductivity masses, averaged over each edge's carriers at 300 K", "program": "The DFT code and BoltzTraP2 26.3.1", "known_error": "We have no test on bands as narrow as its holes', whose masses depend strongly on the functional, and whose real carriers often hop as small polarons, while in our tests the electrons' masses of 12 semiconductors were 8% off HSE06's."}, "notes": ["A carrier's mass is the harmonic mean over directions.", "The distance to the next band is the least at one k-point, among the states within 0.1 eV of the edge.", "A density-of-states mass gives the effective density of states at 300 K, and can lie under the conductivity mass where a band isn't parabolic.", "Coordinates of k are in the reciprocal axes of the conventional cell.", "The remaining notes are on the crystal's structure and ground state.", "The gap in r²SCAN is typically 20 to 30% too narrow, by our tests."], "values": {"electron_mass_mₑ": 0.6, "electron_masses_by_direction_mₑ": {"at 13° from the normal to the ab plane": 0.57, "across that direction": 0.61}, "electron_density_of_states_mass_mₑ": 0.59, "effective_density_of_conduction_states_at_300_K_per_cm3": 1.1e+19, "conduction_bottom_at": "Γ", "distance_to_the_next_conduction_band_eV": 1.01, "hole_mass_mₑ": 4.6, "hole_masses_by_direction_mₑ": {"along c": 2.8, "along b": 4.2, "normal to the bc plane": 20}, "hole_density_of_states_mass_mₑ": 3.9, "effective_density_of_valence_states_at_300_K_per_cm3": 1.9e+20, "valence_top_at": "zone-boundary point k = (0.5, 0, 0)", "distance_to_the_next_valence_band_eV": 0.05}, "structure": {"cell": {"a": 11.73, "b": 6.665, "c": 8.218, "beta": 102.67}, "sites": [["Ca", "2e", 0, 0.0243, 0.25], ["Mg", "2b", 0.5, 0.5, 0], ["H", "4g", 0.0593, 0.334, 0.0107], ["H", "4g", 0.1551, 0.5074, 0.2217], ["H", "4g", 0.2818, 0.4734, 0.5278], ["H", "4g", 0.4003, 0.1277, 0.9499], ["H", "4g", 0.4307, 0.287, 0.2399], ["H", "4g", 0.4775, 0.1465, 0.5985], ["B", "4g", 0.1157, 0.2615, 0.5505], ["B", "4g", 0.2684, 0.0043, 0.656], ["B", "4g", 0.2758, 0.2135, 0.4074], ["O", "2f", 0.5, 0.3767, 0.25], ["O", "4g", 0.0097, 0.2166, 0.973], ["O", "4g", 0.1458, 0.4684, 0.6037], ["O", "4g", 0.1514, 0.2292, 0.3931], ["O", "4g", 0.1741, 0.1126, 0.6784], ["O", "4g", 0.3095, 0.1592, 0.2524], ["O", "4g", 0.3253, 0.0528, 0.5321], ["O", "4g", 0.3321, 0.4085, 0.4631], ["O", "4g", 0.451, 0.2201, 0.9043]], "relaxed_in": "r²SCAN", "starting_structure": "a calculated one from the Materials Project"}, "ground_state": {"method": "r²SCAN", "program": "dft", "energy_above_hull_meV_per_atom": 0, "magnetic_order": "none"}, "run_times": {"this_property": ["r²SCAN single point with band energies, 5 runs (74 atoms, 18 k-points): from 21 s (bands at 28 k-points) to 2.5 min (bands at 320 k-points) on 16 vCPUs (AMD EPYC), summing to 6.8 min.", "BoltzTraP2, band interpolation and Boltzmann transport (74 atoms, 9 bands, 369 irreducible k-points): 4 s on 4 vCPUs (Intel Xeon).", "Together these used 1.8 vCPU-hours."]}}